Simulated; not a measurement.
{"formula": "Sn4TeSe2S", "space_group": "P2/m", "property": "Seebeck coefficient against doping and temperature", "of": {"carriers": "holes"}, "method": {"name": "Boltzmann equation at a constant relaxation time, on r²SCAN's bands with spin–orbit coupling and without rVV10", "program": "The DFT code and BoltzTraP2 26.3.1", "known_error": "In our tests on six undoped semimetals at 300 K, it had the wrong sign in four, and missed the measured coefficients by 9 to 177 μV/K. In later tests with the DFT code on ScAs and WSi₂, whose bands overlap by over 1 eV, it had the right signs, and missed their small coefficients by up to 7 μV/K. Our only test on a doped crystal whose bands overlap by over 0.1 eV in r²SCAN was Cu₃SbSe₄, which is really a semiconductor, and there it missed measured coefficients by up to 340 μV/K."}, "notes": ["BoltzTraP2 interpolated the bands from 787 k-points that symmetry leaves distinct, and misses further points near the edges by about 3 meV.", "Each mass is that of one parabolic band with as many holes and the same conductivity or Seebeck coefficient. Those are of the holes alone, and count the undoped crystal's own among them.", "The values without an axis are for grains of all orientations side by side. In so low a symmetry the axes are the conductivity's principal ones, which are found anew at each doping and temperature.", "While one sign of carrier conducts, the coefficient depends on how the relaxation time changes with energy, and not on its length. The second set of values has scattering in proportion to the density of states, which in doped crystals missed measurements by more, nearly always falling short, and sometimes had the wrong sign. Among undoped semimetals it had the measured sign in CoSi, NbP, NbAs, TaAs and ScAs, but on r²SCAN's bands not in Fe₂VAl.", "Doping only moves the Fermi level in the static crystal's bands, which is crude at 10²¹ per cm³. Phonon drag and polarons are left out, and whether the crystal can be so doped or so heated isn't calculated."], "caution": "Some of these results are doubtful; see the notes after them.", "values": {"net_doping_per_cm3": [1e+18, 1e+19, 1e+20, 1e+21], "seebeck_coefficient_microvolt_per_K": {"300 K": [-49, -40, 48, 46], "600 K": [-31, -21, 88, 79], "900 K": [9, 17, 97, 103]}, "seebeck_coefficient_with_scattering_by_density_of_states_microvolt_per_K": {"300 K": [30, 29, -22, 24], "600 K": [13, 12, -12, 34], "900 K": [6, 5, 0, 34]}, "seebeck_coefficient_by_axis_microvolt_per_K": {"best conducting": {"300 K": [-48, -40, 53, 47], "600 K": [-23, -12, 93, 80], "900 K": [18, 26, 102, 104]}, "second": {"300 K": [-50, -40, 52, 46], "600 K": [-24, -14, 93, 78], "900 K": [19, 27, 104, 102]}, "third": {"300 K": [-48, -39, 36, 47], "600 K": [-46, -38, 75, 79], "900 K": [-12, -4, 82, 103]}}, "conductivity_over_relaxation_time_1e18_per_ohm_m_s": {"300 K": [12, 11, 15, 130], "600 K": [15, 14, 17, 130], "900 K": [20, 20, 23, 120]}, "conductivity_over_relaxation_time_by_axis_1e18_per_ohm_m_s": {"best conducting": {"300 K": [12, 11, 17, 140], "600 K": [15, 15, 19, 140], "900 K": [21, 21, 25, 130]}, "second": {"300 K": [12, 11, 16, 140], "600 K": [15, 15, 18, 130], "900 K": [21, 21, 24, 130]}, "third": {"300 K": [12, 11, 11, 120], "600 K": [14, 14, 14, 120], "900 K": [19, 19, 20, 110]}}, "undoped_seebeck_coefficient_microvolt_per_K": {"300 K": -49, "600 K": -32, "900 K": 8}, "undoped_seebeck_coefficient_with_scattering_by_density_of_states_microvolt_per_K": {"300 K": 29, "600 K": 14, "900 K": 6}, "undoped_seebeck_coefficient_by_axis_microvolt_per_K": {"best conducting": {"300 K": -49, "600 K": -24, "900 K": 17}, "second": {"300 K": -51, "600 K": -25, "900 K": 18}, "third": {"300 K": -48, "600 K": -47, "900 K": -13}}, "undoped_conductivity_over_relaxation_time_1e18_per_ohm_m_s": {"300 K": 12, "600 K": 15, "900 K": 20}, "undoped_conductivity_over_relaxation_time_by_axis_1e18_per_ohm_m_s": {"best conducting": {"300 K": 12, "600 K": 15, "900 K": 21}, "second": {"300 K": 12, "600 K": 15, "900 K": 21}, "third": {"300 K": 12, "600 K": 14, "900 K": 19}}, "undoped_carriers_of_each_sign_per_cm3": {"300 K": 2.4e+19, "600 K": 3.9e+19, "900 K": 6.8e+19}, "fermi_level_below_the_valence_band_top_eV": {"300 K": [0.21, 0.23, 0.36, 0.63], "600 K": [0.23, 0.24, 0.34, 0.62], "900 K": [0.24, 0.25, 0.31, 0.6]}, "conductivity_mass_in_electron_masses": {"300 K": [0.1, 0.11, 0.19, 0.21], "600 K": [0.14, 0.14, 0.19, 0.22], "900 K": [0.17, 0.17, 0.19, 0.23]}, "seebeck_mass_in_electron_masses": {"300 K": [0.13, 0.13, 0.36, 1.6], "600 K": [0.22, 0.24, 0.5, 1.4], "900 K": [0.47, 0.48, 0.69, 1.3]}, "highest_power_factor_over_relaxation_time_1e10_W_per_m_K2_s": {"300 K": 32, "600 K": 87, "900 K": 130}, "doping_at_that_power_factor_per_cm3": {"300 K": 8e+20, "600 K": 7e+20, "900 K": 8e+20}, "seebeck_coefficient_at_that_power_factor_microvolt_per_K": {"300 K": 56, "600 K": 97, "900 K": 118}, "with_a_coefficient_of_at_least_100_microvolt_per_K": {"highest_power_factor_over_relaxation_time_1e10_W_per_m_K2_s": {"600 K": 86}, "doping_at_that_power_factor_per_cm3": {"600 K": 7e+20}, "seebeck_coefficient_at_that_power_factor_microvolt_per_K": {"600 K": 100}}, "overlap_of_these_bands_eV": 0.24}, "structure": {"cell": {"a": 7.373, "b": 4.268, "c": 7.39, "beta": 109.56}, "sites": [["Sn", "2m", 0.2615, 0, 0.751], ["Sn", "2n", 0.2651, 0.5, 0.2568], ["Te", "1a", 0, 0, 0], ["Se", "1f", 0, 0.5, 0.5], ["Se", "1g", 0.5, 0, 0.5], ["S", "1e", 0.5, 0.5, 0]], "relaxed_in": "r²SCAN+rVV10", "starting_structure": "a calculated one from the Alexandria database"}, "ground_state": {"method": "r²SCAN+rVV10", "program": "dft", "energy_above_hull_meV_per_atom": 74, "magnetic_order": "none"}, "notes_on_the_results": {"notes": ["The undoped crystal's own electrons and holes change the coefficient by 10 μV/K or more up to 10¹⁹ per cm³ at 300 K, up to 10²⁰ at 600 K and up to 10²⁰ at 900 K, and the second set's often at heavier doping and lower temperature too. Those values, of which some even have their sign reversed, hang on the overlap, and on giving electrons and holes the same relaxation time. r²SCAN can close a real gap. HSE06 gives these bands no gap.", "The bands have an overlap of 0.24 eV, against an overlap of 0.38 eV without spin–orbit coupling. A narrow gap or an overlap can change much with the method, and these results with it.", "Within 0.3 eV of their top, the valence bands have maxima at Γ (one valley), at the zone-boundary point k = (0.5, 0.5, −0.5) (one valley, 0.02 eV lower), at a point near k = (0.12, 0, −0.12) (2 valleys, 0.24 eV lower) and at a point near k = (0.38, 0.5, −0.38) (2 valleys, 0.25 eV lower). Here k is in the reciprocal axes of the conventional cell. Valleys with a barrier of under 15 meV between them count as one.", "If the real crystal has a gap, even HSE06 may leave it too narrow or closed, since the structure was relaxed without one, which can move the bonds that set it.", "The undoped values hang on the overlap, and the coefficient above all on the assumption that electrons and holes have the same relaxation time. At 300 and 600 K the two sets disagree even in its sign, so the bands alone don't settle it.", "The highest power factor is sought among the dopings of 10¹⁷ to 10²¹ per cm³ that give the coefficient the carriers' own sign, and leave the Fermi level within 0.5 eV of the overlap. At 300 and 600 K its coefficient is under 100 μV/K in size, so the carriers' own conduction of heat would leave a poor thermoelectric."]}, "run_times": {"this_property": ["r²SCAN single point (8 atoms, 48 k-points): 10 s on 4 vCPUs (Intel Xeon).", "r²SCAN single point (8 atoms, 384 k-points): 11 s on 16 vCPUs (Intel Xeon).", "r²SCAN single point with band energies (8 atoms, 224 k-points, bands at 299 k-points): 17 s on 16 vCPUs (Intel Xeon).", "r²SCAN single point with band energies, 2 runs (8 atoms, 224 k-points): 31 s (bands at 15 k-points) and 41 s (bands at 40 k-points) on 4 vCPUs (Intel Xeon).", "r²SCAN+SOC single point with band energies, 4 runs (8 atoms, 240 k-points): from 37 s (bands at 52 k-points) to 2.0 min (bands at 263 k-points) on 16 vCPUs (Intel Xeon), summing to 5.7 min.", "BoltzTraP2, band interpolation and Boltzmann transport (8 atoms, 9 bands, 787 irreducible k-points): 24 s on 4 vCPUs (AMD EPYC).", "BoltzTraP2, band interpolation and search for valleys (8 atoms, 9 bands, 787 irreducible k-points): 21 s on 4 vCPUs (AMD EPYC).", "Together these used 1.8 vCPU-hours."]}}